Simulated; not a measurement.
{"formula": "ScNiSb", "space_group": "F-43m", "property": "phonon spectrum", "method": {"name": "harmonic phonons by finite displacements in r²SCAN", "program": "The DFT code for the forces and phonopy 4.13 for the interpolation, with our own scripts for the force constants and sums", "known_error": "In our tests of r²SCAN on insulators without moments, the highest optical frequency at Γ, without any longitudinal shift, was typically 1.3% from the measured one (91 crystals) and the entropy at 298 K 1.2% (62), with nine in ten within about 6 and 4%, but one soft polar mode was 30% too low."}, "notes": ["The force constants are from frozen waves at 8 distinct wavevectors, on a superlattice that is at least 17 Å across.", "The LO–TO splitting is from Born charges and ε∞ found by perturbation theory with r²SCAN.", "The optical frequencies at Γ are without the shift of the longitudinal modes.", "The sums over the modes are given whether or not the crystal survives to each temperature, and leave out anharmonicity and thermal expansion.", "An instability between the calculated wavevectors could be missed, as could a weak one to a uniform strain.", "The Debye temperature is that of a Debye spectrum with the same mean frequency, and can lie far from the usual one, which rests on the sound waves.", "The dispersion's lines are in the reciprocal axes of the conventional cell, and run from Γ up to the wave that doubles the primitive cell. A point with * is interpolated, which is least sure for the lowest branches, and can make a real mode imaginary. At ζ = 0 the longitudinal modes have their shift for that direction.", "The values leave out spin–orbit coupling."], "caution": "The crystal's structure or ground state is in some doubt; see the notes after the results.", "values": {"has_imaginary_modes": false, "highest_frequency_cm-1": 269, "optical_frequencies_at_gamma_cm-1": [200, 200, 200, 244, 244, 244], "highest_longitudinal_frequency_at_gamma_cm-1": 265, "frequencies_at_zone_boundary_cm-1": {"L": [117, 117, 162, 182, 182, 201, 232, 232, 262], "X": [118, 119, 119, 173, 173, 204, 251, 251, 259]}, "dispersion_cm-1": {"(ζ, 0, 0)": {"ζ = 0": [0, 0, 0, 200, 200, 206, 244, 244, 265], "ζ = 1/4*": [43, 43, 77, 197, 197, 201, 247, 247, 261], "ζ = 1/2": [80, 80, 136, 183, 191, 191, 249, 249, 255], "ζ = 3/4*": [107, 107, 134, 180, 180, 193, 250, 250, 256], "ζ = 1": [118, 119, 119, 173, 173, 204, 251, 251, 259]}, "(ζ, ζ, 0)": {"ζ = 0": [0, 0, 0, 200, 200, 206, 244, 244, 265], "ζ = 1/4*": [60, 65, 101, 194, 197, 201, 236, 248, 266], "ζ = 1/2": [105, 118, 148, 180, 187, 198, 230, 243, 262], "ζ = 3/4*": [118, 129, 135, 170, 180, 203, 242, 244, 260], "ζ = 1": [118, 119, 119, 173, 173, 204, 251, 251, 259]}, "(ζ, ζ, ζ)": {"ζ = 0": [0, 0, 0, 200, 200, 206, 244, 244, 265], "ζ = 1/8*": [39, 39, 65, 199, 199, 204, 242, 242, 267], "ζ = 1/4": [75, 75, 119, 195, 195, 198, 238, 238, 269], "ζ = 3/8*": [104, 104, 153, 187, 187, 197, 233, 233, 266], "ζ = 1/2": [117, 117, 162, 182, 182, 201, 232, 232, 262]}}, "density_of_states": {"bin_width_cm-1": 20, "percent_of_modes": [0, 0, 1, 2, 3, 10, 12, 5, 7, 21, 5, 10, 14, 9]}, "mean_frequency_cm-1": 184, "mean_frequency_by_element_cm-1": {"Sc": 223, "Ni": 183, "Sb": 146}, "debye_temperature_of_the_mean_frequency_K": 353, "widest_gap_cm-1": 22, "branch_groups": [{"branches": 3, "range_cm-1": [0, 162], "kinetic_energy_percent": {"Sb": 71, "Ni": 17, "Sc": 12}}, {"branches": 3, "range_cm-1": [169, 207], "kinetic_energy_percent": {"Ni": 69, "Sb": 19, "Sc": 12}}, {"branches": 3, "range_cm-1": [229, 269], "kinetic_energy_percent": {"Sc": 75, "Ni": 14, "Sb": 10}}], "zero_point_energy_meV_per_atom": 34.3, "vibrational_free_energy_meV_per_atom": {"50 K": 34, "100 K": 31, "200 K": 16, "298 K": -11, "600 K": -134, "1000 K": -357}, "vibrational_entropy_J_per_K_mol_atoms": {"50 K": 1.8, "100 K": 8.5, "200 K": 21.2, "298 K": 30.1, "600 K": 46.9, "1000 K": 59.5}, "isochoric_heat_capacity_J_per_K_mol_atoms": {"50 K": 5.0, "100 K": 14.4, "200 K": 21.4, "298 K": 23.2, "600 K": 24.5, "1000 K": 24.8}, "isochoric_specific_heat_at_298_K_J_per_g_K": 0.309, "mean_on_site_force_constant_N_per_m": {"Sc": 138, "Ni": 122, "Sb": 170}, "rms_displacement_along_one_axis_at_298_K_Å": {"Sc": 0.071, "Ni": 0.073, "Sb": 0.065}, "rms_displacement_along_one_axis_at_0_K_Å": {"Sc": 0.043, "Ni": 0.041, "Sb": 0.033}}, "structure": {"cell": {"a": 6.077}, "sites": [["Sc", "4a", 0, 0, 0], ["Ni", "4c", 0.25, 0.25, 0.25], ["Sb", "4b", 0.5, 0.5, 0.5]], "relaxed_in": "r²SCAN", "starting_structure": "a calculated one from the Materials Project"}, "ground_state": {"method": "r²SCAN", "program": "dft", "energy_above_hull_meV_per_atom": 0, "magnetic_order": "none"}, "notes_on_the_results": {"notes": ["The zone's boundary is listed only where a wave doubles the cell. The softest mode there has 60% of its kinetic energy on Sb and 35% on Ni, and moves the atoms mostly across the wavevector. Ni moves furthest.", "The remaining notes are on the crystal's structure and ground state.", "Without spin–orbit coupling, a narrow gap in r²SCAN of a compound of Sb, Te, Hg or Tl can be too wide as well as too narrow."]}, "run_times": {"this_property": ["r²SCAN single point, 3 runs (3 atoms, 1,024 k-points): 8 to 27 s each on 4 vCPUs (AMD EPYC), summing to 55 s.", "r²SCAN single point, 21 runs: from 14 s (6 atoms, 512 k-points) to 43 s (12 atoms, 256 k-points) on 16 vCPUs (AMD EPYC), summing to 9.6 min.", "r²SCAN DFPT permittivity and Born charges with their ground state (3 atoms, 7×7×7 k-mesh, further k-points of its own for the field's response): 12 s on 4 vCPUs (AMD EPYC).", "phonopy, phonon spectrum and thermal properties from given force constants (3 atoms): 2 s on 4 vCPUs (AMD EPYC).", "phonopy, phonon density of states from given force constants (3 atoms): 2 s on 4 vCPUs (AMD EPYC).", "phonopy, phonon dispersion from given force constants (3 atoms): 2 s on 4 vCPUs (AMD EPYC).", "Together these used 2.6 vCPU-hours."]}}